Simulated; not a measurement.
{"formula": "Ba2MgAg4Sn3", "space_group": "P-4m2", "property": "plasma frequency and Fermi velocity", "method": {"name": "r²SCAN", "program": "The DFT code and BoltzTraP2 26.3.1", "known_error": "In our tests on 28 metals, its plasma frequencies missed the measured ones by 13% in the median and were mostly too high, most of all in the magnets Fe and FeSn, at 1.7 and 2.6 times the measured."}, "notes": ["BoltzTraP2 interpolated the bands from 216 irreducible k-points. The sums over the Fermi surface are at 300 K, without spin–orbit coupling. The plasma frequency is Drude's, unscreened. All electrons are taken to have one mean free path λ, which isn't calculated. Correlations that make electrons heavier are left out."], "structure": {"cell": {"a": 4.816, "c": 11.458}, "sites": [["Ba", "2g", 0, 0.5, 0.2601], ["Mg", "1a", 0, 0, 0], ["Ag", "1c", 0.5, 0.5, 0.5], ["Ag", "1d", 0, 0, 0.5], ["Ag", "2g", 0, 0.5, 0.8719], ["Sn", "1b", 0.5, 0.5, 0], ["Sn", "2g", 0, 0.5, 0.6288]], "relaxed_in": "r²SCAN", "starting_structure": "a calculated one from the Alexandria database"}, "values": {"plasma_frequency_eV": 3.88, "rms_fermi_velocity_1e5_m_per_s": 6.31, "resistivity_times_mean_free_path_1e-16_ohm_m2": 21.7, "lowest_plasma_frequency_eV": 3.19, "highest_plasma_frequency_eV": 4.19, "resistivity_times_mean_free_path_along_best_axis_1e-16_ohm_m2": 18.8, "resistivity_times_mean_free_path_along_worst_axis_1e-16_ohm_m2": 31.5}, "ground_state": {"method": "r²SCAN", "program": "dft", "energy_above_hull_meV_per_atom": 51, "magnetic_order": "none"}, "notes_on_the_results": {"notes": ["The plasma frequency is 4.19 eV in the ab plane and 3.19 along c, with a root mean square of 3.88. On their own k-mesh, these sums have 0.39 states per eV and atom at the Fermi level.", "The resistivity times λ is 18.8 × 10⁻¹⁶ Ω m² in the ab plane and 31.5 along c, with a harmonic mean of 21.7."]}, "run_times": {"this_property": ["r²SCAN single point with band energies (10 atoms, 192 k-points, bands at 40 k-points): 31 s on 4 vCPUs (AMD EPYC).", "r²SCAN single point with band energies, 4 runs (10 atoms, 192 k-points): from 18 s (bands at 90 k-points) to 39 s (bands at 320 k-points) on 16 vCPUs (AMD EPYC), summing to 1.9 min.", "BoltzTraP2, band interpolation and Boltzmann transport, 3 runs (10 atoms): from 4 s (6 bands, 40 irreducible k-points) to 5 s (6 bands, 216 irreducible k-points) on 4 vCPUs (AMD EPYC), summing to 13 s.", "Together these used 33 vCPU-minutes."]}}